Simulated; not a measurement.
{"formula": "YMgIrPd", "space_group": "F-43m", "property": "optical response and colour of a metal", "method": {"name": "r²SCAN", "program": "dft", "known_error": "In our tests on 21 metals, its reflectance near 633 nm missed the measured one by 4 percentage points in the median, but by 19 to 28 in copper, TiN and AuAl₂, and in an earlier test by 38 in VN."}, "notes": ["The spectrum is that of independent particles, without local fields or spin–orbit coupling. The free electrons' damping isn't calculated, but taken as 0.1 eV. The transitions between bands are smeared by 0.1 eV, and their lifetimes, which would smooth peaks and dips, are left out.", "A reflectance is a flat surface's at normal incidence, and the colour is that of its mirror reflection in daylight. They and ε are means over polarisations. The film is free-standing and has that mean ε, and the sunlight is AM1.5G. The sphere is far smaller than the wavelength, and a value for a range is a mean over photon energy.", "The lowest plasmon is taken as the first energy at which ε₁ rises through zero with an ε₂ under 2, or under 5 if that zero is sharp. The strongest peak of energy loss can lie far higher. Over 8 eV ε₁ often grazes zero, so the plasmon can be many eV wide, and another zero could have counted. Its energy hasn't been tested against measurement."], "structure": {"cell": {"a": 6.617}, "sites": [["Y", "4a", 0, 0, 0], ["Mg", "4b", 0.5, 0.5, 0.5], ["Ir", "4c", 0.25, 0.25, 0.25], ["Pd", "4d", 0.75, 0.75, 0.75]], "relaxed_in": "r²SCAN", "starting_structure": "a calculated one from the Alexandria database"}, "values": {"unscreened_plasma_energy_of_free_electrons_eV": 3.62, "lowest_plasmon_eV": 12.63, "interband_onset_eV": null, "reflectance_percent": {"450 nm": 50, "550 nm": 60, "633 nm": 67, "650 nm": 69}, "permittivity_at_633_nm": {"ε1": -10, "ε2": 11}, "interband_ε2": {"0.5 eV": 187, "0.75 eV": 65, "1 eV": 54, "1.25 eV": 34, "1.5 eV": 24, "2 eV": 11, "3 eV": 6.4, "5 eV": 6.8}, "plasmonic_quality_−ε1/ε2_at_633_nm": 0.88, "colour_CIELAB": {"L*": 82, "a*": 0, "b*": 10, "C*": 10}, "sunlight_absorbed_by_an_opaque_piece_percent": 32, "daylight_through_a_10_nm_film_percent": 35, "absorption_of_a_small_sphere_in_water_um2_per_um3": {"400 to 700 nm": 28, "700 to 1350 nm": 3.4}, "mean_interband_ε2_from_800_to_2500_nm": 58}, "ground_state": {"method": "r²SCAN", "program": "dft", "energy_above_hull_meV_per_atom": 84, "magnetic_order": "none"}, "notes_on_the_results": {"notes": ["The mean ε₁ first rises through zero at 0.21 eV, but with an ε₂ of 165 that is too damped to count as a plasmon. The lowest zero that is sharp, or has little loss, is the plasmon at 12.63 eV.", "Up to 8 eV, the mean ε₂ of the transitions between bands has local peaks of 276 at 0.4 eV, 9.0 at 3.8 eV and 7.8 at 6.0 eV. It is already over 1 at 0.3 eV, the lowest energy that is looked at, so no onset is given. A clear window, in which it stays under 1 just above the plasmon, is looked for only where the plasmon lies under 5 eV.", "Between 0.5 and 5 eV, a small sphere of it in water absorbs with its most prominent peak at 4.28 eV, where its cross-section for each volume is 66 μm² per μm³ and ε is −0.99 + 5.9i. The sphere's plasmon needs ε₁ near −3.5 and a small ε₂."]}, "run_times": {"this_property": ["r²SCAN single point with independent-particle optics (4 atoms, 9×9×9 k-mesh, 66 bands, k·p interpolation between the k-points): 32 s on 4 vCPUs (Intel Xeon)."]}}